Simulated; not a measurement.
{"formula": "C10H12N2O3", "space_group": "P2_1", "property": "electric field gradients and quadrupole couplings", "method": {"name": "r²SCAN+rVV10", "program": "dft", "known_error": "In our tests on 74 crystals, 83 quadrupole couplings of various elements lay typically 10% from the measured ones, and within 25% four times in five, though small ones can be far off."}, "notes": ["The gradients are for atoms at rest. Vzz is the tensor's principal value of largest size. A coupling is the size of eQVzz/h, for the isotope's tabulated quadrupole moment Q (Stone, IAEA, INDC(NDS)-0833, 2021). A site's number counts its element's sites in the structure's order.", "Our tests had no ²H, and no ¹⁴N in a molecule. Where water or a CH₃, NH₃ or NH₄ group turns, a measured coupling is an average, and can be far smaller.", "The remaining notes are on the crystal's structure and ground state.", "In a crystal of molecules, the gap in r²SCAN+rVV10 was typically 35 to 45% narrower than by G₀W₀ in our tests."], "caution": "Some of these results are doubtful; see the notes after them.", "values": {"sites": {"C1": {"Vzz_1e21_V_per_m2": 2.52, "asymmetry": 0.56}, "C2": {"Vzz_1e21_V_per_m2": 1.03, "asymmetry": 0.83}, "C3": {"Vzz_1e21_V_per_m2": 2.65, "asymmetry": 0.51}, "C4": {"Vzz_1e21_V_per_m2": 2.98, "asymmetry": 0.16}, "C5": {"Vzz_1e21_V_per_m2": 2.76, "asymmetry": 0.37}, "C6": {"Vzz_1e21_V_per_m2": 2.84, "asymmetry": 0.15}, "C7": {"Vzz_1e21_V_per_m2": 2.99, "asymmetry": 0.09}, "C8": {"Vzz_1e21_V_per_m2": 3.91, "asymmetry": 0.46}, "C9": {"Vzz_1e21_V_per_m2": 2.74, "asymmetry": 0.23}, "C10": {"Vzz_1e21_V_per_m2": 2.96, "asymmetry": 0.16}, "H1": {"Vzz_1e21_V_per_m2": 2.5, "asymmetry": 0.06, "isotope": "2H", "quadrupole_coupling_size_MHz": 0.173, "highest_NQR_line_MHz": 0.132}, "H2": {"Vzz_1e21_V_per_m2": 2.73, "asymmetry": 0.03, "isotope": "2H", "quadrupole_coupling_size_MHz": 0.189, "highest_NQR_line_MHz": 0.143}, "H3": {"Vzz_1e21_V_per_m2": 2.73, "asymmetry": 0.03, "isotope": "2H", "quadrupole_coupling_size_MHz": 0.189, "highest_NQR_line_MHz": 0.143}, "H4": {"Vzz_1e21_V_per_m2": 2.89, "asymmetry": 0.06, "isotope": "2H", "quadrupole_coupling_size_MHz": 0.2, "highest_NQR_line_MHz": 0.153}, "H5": {"Vzz_1e21_V_per_m2": 2.88, "asymmetry": 0.05, "isotope": "2H", "quadrupole_coupling_size_MHz": 0.199, "highest_NQR_line_MHz": 0.152}, "H6": {"Vzz_1e21_V_per_m2": 2.82, "asymmetry": 0.06, "isotope": "2H", "quadrupole_coupling_size_MHz": 0.195, "highest_NQR_line_MHz": 0.149}, "H7": {"Vzz_1e21_V_per_m2": 3.26, "asymmetry": 0.2, "isotope": "2H", "quadrupole_coupling_size_MHz": 0.225, "highest_NQR_line_MHz": 0.18}, "H8": {"Vzz_1e21_V_per_m2": 2.14, "asymmetry": 0.2, "isotope": "2H", "quadrupole_coupling_size_MHz": 0.148, "highest_NQR_line_MHz": 0.118}, "H9": {"Vzz_1e21_V_per_m2": 3.25, "asymmetry": 0.12, "isotope": "2H", "quadrupole_coupling_size_MHz": 0.225, "highest_NQR_line_MHz": 0.175}, "H10": {"Vzz_1e21_V_per_m2": 2.86, "asymmetry": 0.07, "isotope": "2H", "quadrupole_coupling_size_MHz": 0.198, "highest_NQR_line_MHz": 0.152}, "H11": {"Vzz_1e21_V_per_m2": 2.88, "asymmetry": 0.06, "isotope": "2H", "quadrupole_coupling_size_MHz": 0.199, "highest_NQR_line_MHz": 0.152}, "H12": {"Vzz_1e21_V_per_m2": 3.73, "asymmetry": 0.12, "isotope": "2H", "quadrupole_coupling_size_MHz": 0.258, "highest_NQR_line_MHz": 0.201}, "O1": {"Vzz_1e21_V_per_m2": -12.2, "asymmetry": 0.79, "isotope": "17O", "quadrupole_coupling_size_MHz": 7.58, "highest_NQR_line_MHz": 2.08}, "O2": {"Vzz_1e21_V_per_m2": -13.9, "asymmetry": 0.37, "isotope": "17O", "quadrupole_coupling_size_MHz": 8.59, "highest_NQR_line_MHz": 2.51}, "O3": {"Vzz_1e21_V_per_m2": -12.7, "asymmetry": 0.88, "isotope": "17O", "quadrupole_coupling_size_MHz": 7.84, "highest_NQR_line_MHz": 2.11}, "N1": {"Vzz_1e21_V_per_m2": -8.65, "asymmetry": 0.26, "Vzz_axis": "at 90° to the line to its nearest atom, an H", "isotope": "14N", "quadrupole_coupling_size_MHz": 4.28, "highest_NQR_line_MHz": 3.48}, "N2": {"Vzz_1e21_V_per_m2": -5.02, "asymmetry": 0.56, "Vzz_axis": "at 87° to the line to its nearest atom, an H", "isotope": "14N", "quadrupole_coupling_size_MHz": 2.48, "highest_NQR_line_MHz": 2.21}}}, "structure": {"cell": {"a": 6.11, "b": 6.008, "c": 14.292, "beta": 98.95}, "sites": [["C", "2a", 0.0109, 0, 0.4059], ["C", "2a", 0.0503, 0.9298, 0.7549], ["C", "2a", 0.0577, 0.8557, 0.6522], ["C", "2a", 0.0466, 0.9098, 0.1058], ["C", "2a", 0.0875, 0.7394, 0.8236], ["C", "2a", 0.0847, 0.0929, 0.1657], ["C", "2a", 0.1641, 0.3703, 0.9441], ["C", "2a", 0.2719, 0.7369, 0.6418], ["C", "2a", 0.2982, 0.6981, 0.8739], ["C", "2a", 0.3365, 0.515, 0.9338], ["H", "2a", 0.04, 1.003, 0.6065], ["H", "2a", 0.1112, 0.5073, 0.2441], ["H", "2a", 0.1761, 0.0586, 0.7727], ["H", "2a", 0.1918, 0.2277, 0.9908], ["H", "2a", 0.1812, 0.7972, 0.0977], ["H", "2a", 0.2493, 0.1238, 0.2044], ["H", "2a", 0.2715, 0.2098, 0.3886], ["H", "2a", 0.3268, 0.4074, 0.592], ["H", "2a", 0.3697, 0.7558, 0.442], ["H", "2a", 0.4332, 0.8103, 0.8655], ["H", "2a", 0.5011, 0.4849, 0.9726], ["H", "2a", 0.4811, 0.075, 0.5957], ["O", "2a", 0.101, 0.8269, 0.4383], ["O", "2a", 0.4595, 0.8162, 0.6592], ["O", "2a", 0.4761, 0.206, 0.5552], ["N", "2a", 0.1048, 0.1878, 0.3815], ["N", "2a", 0.2185, 0.5287, 0.6112]], "relaxed_in": "r²SCAN+rVV10", "starting_structure": "a measured one from the Crystallography Open Database"}, "ground_state": {"method": "r²SCAN+rVV10", "program": "dft", "energy_above_hull_meV_per_atom": 133, "magnetic_order": "none"}, "notes_on_the_results": {"notes": ["By Löwdin's projections, N1's p orbital along the axis of Vzz holds 1.63 electrons, and the two across it 1.23 each on average; N2's p orbital along the axis of Vzz holds 1.53 electrons, and the two across it 1.26 each on average. These counts move charge from anions to cations, so they compare only between sites with like neighbours, and to about 0.03 electron. In our tests such counts followed large changes of a gradient, but not always those of about 10%.", "Where the asymmetry is near 1, Vzz's sign and axis say little.", "The remaining notes are on the crystal's structure and ground state.", "Its volume ends 7% smaller than in the measured structure from which it began. The calculation leaves out thermal and zero-point expansion."]}, "run_times": {"this_property": ["r²SCAN+rVV10 single point with electric field gradients (54 atoms, 72 k-points): 36 s on 16 vCPUs (Intel Xeon).", "r²SCAN+rVV10 single point (54 atoms, 72 k-points): 18 s on 16 vCPUs (AMD EPYC).", "Together these used 14 vCPU-minutes."]}}